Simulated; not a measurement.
{"subject": "a clean grain boundary", "material": "MgO (rock salt)", "boundary": "Σ51 (551)[1-10] symmetric tilt boundary", "method": "Plane-wave PAW DFT in our DFT code, at 0 K, without vibrations or spin–orbit coupling. The cell is a periodic bicrystal of 208 atoms, with two equivalent boundaries about 16 Å apart. r²SCAN relaxed its atoms (to 0.01 eV/Å, from a shaken start in place of the program's test for saddles) and its third vector, with the other two held at r²SCAN's bulk lattice. The boundary's energy is the bicrystal's excess over the perfect crystal, on the same k-points in the plane. The work of separation is the energy to part one boundary into two faces in the same repeat, so it has no plastic work and no larger reconstruction. The faces are as the cut leaves them, and may keep part of the boundary. r²SCAN relaxed the faces on a coarser mesh, and their energy is on the bicrystal's. The values in HSE06 and PBEsol are single points on r²SCAN's structures, scaled evenly to each method's own bulk volume. The bicrystal's mesh has 7 k-points (5 in HSE06), a Gaussian smearing of 0.01 eV is extrapolated to none, and the smooth cutoff's middle is 540 eV in r²SCAN, 510 eV in HSE06 and 510 eV in PBEsol. The search for lower electronic states was on for these energies.", "search": "Potentials only proposed the structures. 3,846 trials, many with annealing, varied the grains' slide and the boundary's number of atoms, in repeats of up to 2 coincidence cells, at the crystal's own composition. Most ran on the learned potential NEP89, and the learned potential PET-MAD ranked the best. The first two searches, which were independent, did not end on the same energy. r²SCAN relaxed 7 candidates, and this is the lowest that ended soundly, or the simplest within 0.003 J/m² plus 0.7% of it. The cut is the weakest that the potential found among 138 flat and wavy ones, with the two weakest compared in r²SCAN.", "lab_check": "Too few measurements could be compared to pass or fail our energies of oxides' boundaries. The mean error of r²SCAN was 0.83 J/m² for 2 loosely measured polycrystals, MgO and Al₂O₃ (45% of their size). Two or three ordered boundaries stood for each.", "our_tests": "These are of samples from all our crystals. Of 62 boundaries searched again, about three times as long and from other seeds, 4 fell by 3 to 5% in energy and no other by over 1%. In 30, grains 1.7 times as thick changed the energy by 1.3% on average (at most 6.5%), and the excess volume by 0.03 Å (10% of its mean). Relaxing 13 again, with no symmetry and the program's own tolerances and test for saddles, left 12 within 0.5%, while one grain of the other transformed. On six, VASP's r²SCAN was within 3% of our DFT code's in the work of separation, and in the energy within 4%, or 0.003 J/m² for a twin of 0.02.", "doubts": ["Its work of separation is an upper bound, as a larger repeat or a further search may find a weaker cut.", "Some of these results are doubtful; see the notes after them."], "geometry": {"relation": "The upper grain is the lower one turned by 180° about the boundary's normal.", "disorientation_deg": 16.1, "lower_grain's_directions": {"x": "[1-10]", "y": "[1 1 -10]"}, "r²SCAN_lattice_constants_A": [4.204, 4.204, 4.204], "in_series": ["symmetric tilt about [1-10], at 163.9° (the tilt angle, which is 0° on (001))"]}, "boundary_energy_J_m2": {"r²SCAN": 1.924, "HSE06": 1.891, "PBEsol": 1.8}, "work_of_separation_J_m2": {"r²SCAN": 2.25, "HSE06": 2.0, "PBEsol": 2.12}, "agreement": "The methods agree on the sign of the boundary's energy, and span 6% of r²SCAN's value. The methods agree on the sign of the work of separation, and span 11% of r²SCAN's value.", "r²SCAN_plain_faces": {"about": "r²SCAN relaxed the perfect crystal's slab, 14 Å thick or more and in its smallest repeat, at the flat cut on this plane that the potential found weakest. Where the grains' planes differ, it's the mean of their two slabs. Those faces may be polar, and then lie far above the reconstructed ones that a real crystal would have. The work to those faces is the work of that cleaving less the boundary's energy.", "work_of_cleaving_the_perfect_crystal_J_m2": 6.08, "work_of_separation_to_those_faces_J_m2": 4.15}, "r²SCAN_form": {"about": "A bond joins unlike atoms within 2.63 Å, so any between like atoms go uncounted. An atom is disturbed if its nearest shells, of twelve or more atoms, lie, as a root mean square, over a tenth of the shortest bond from their places in either grain. A hole's radius is the distance from its middle to the nearest nucleus. Counts are for one boundary.", "excess_volume_A3_per_A2": 0.32, "repeat_in_coincidence_cells": 2, "repeat's_area_A2": 63.1, "the_boundary's_plane_is": "a glide plane", "disturbed_atoms_per_nm2": 53.9, "net_bonds_missing_per_nm2": 9.5, "bonds_cut_in_separation_per_nm2": 25.4, "shortest_distances_A": {"bicrystal": {"Mg–Mg": 2.7, "Mg–O": 1.96, "O–O": 2.59}, "bulk": {"Mg–Mg": 2.97, "Mg–O": 2.1, "O–O": 2.97}}, "roomiest_hole's_radius_A": {"bicrystal": 1.98, "bulk": 1.82}}, "r²SCAN_sites": {"about": "The 12 most disturbed of the boundary's unlike sites, and then the bulk's.", "columns": ["element", "height_over_the_boundary_A", "in_each_repeat", "bonds", "shortest_bond_A", "mean_bond_A", "voronoi_volume_A3", "bader_charge_e"], "rows": [["Mg", 0.89, 2, 4, 1.96, 2.03, 12.6, 1.72], ["Mg", 0.0, 2, 5, 1.97, 1.99, 9.5, 1.72], ["O", 1.31, 2, 5, 1.99, 2.01, 9.9, -1.72], ["O", 0.17, 2, 6, 2.08, 2.24, 11.5, -1.74], ["O", 2.21, 2, 5, 1.96, 2.05, 10.7, -1.73], ["O", 2.21, 2, 5, 1.96, 2.05, 10.7, -1.73], ["O", 1.27, 2, 6, 1.99, 2.08, 8.8, -1.75], ["Mg", 1.75, 2, 6, 2.04, 2.17, 10.2, 1.74], ["Mg", 1.75, 2, 6, 2.05, 2.17, 10.2, 1.74], ["Mg", 2.65, 2, 6, 2.01, 2.09, 9.0, 1.74], ["Mg", 2.65, 2, 6, 2.01, 2.09, 9.0, 1.74], ["Mg", 3.58, 2, 6, 2.06, 2.11, 9.4, 1.75], ["Mg", "bulk", null, 6, 2.1, 2.1, 9.3, 1.74], ["O", "bulk", null, 6, 2.1, 2.1, 9.3, -1.74]]}, "band_edges_eV": {"about": "The bicrystal's levels are of its sampled k-points alone, which can miss their extremes by tenths of an eV, and a level within about 0.05 eV of an edge can't be told from it. The grains' edges are the perfect crystal's, aligned by the potentials at the atoms in their middles, and where the grains differ, the edge nearer to midgap is taken, and their offset alone narrows the cell's gap. A level beyond its edge, or a gap wider than the crystal's, comes from that sampling or the thin grains, and means only that no level was found in the gap there.", "r²SCAN": {"gap": 4.03, "the_perfect_crystal's_gap": 5.69, "highest_filled_level_over_the_valence_edge": 0.11, "lowest_empty_level_over_the_conduction_edge": -1.53}, "HSE06": {"gap": 4.92, "the_perfect_crystal's_gap": 6.55, "highest_filled_level_over_the_valence_edge": 0.09, "lowest_empty_level_over_the_conduction_edge": -1.52}, "PBEsol": {"gap": 3.29, "the_perfect_crystal's_gap": 4.62, "highest_filled_level_over_the_valence_edge": 0.11, "lowest_empty_level_over_the_conduction_edge": -1.19}}, "r²SCAN_other_forms": [{"repeat_in_coincidence_cells": 2, "boundary_energy_J_m2": 1.968, "excess_volume_A3_per_A2": 0.31}, {"repeat_in_coincidence_cells": 1, "boundary_energy_J_m2": 2.075, "excess_volume_A3_per_A2": 0.07}], "r²SCAN_structure": {"about": "The relaxed bicrystal, in Cartesian Å. One boundary lies at z = 15.63, and the other at about -1.", "cell": [[5.945, 0.0, 0.0], [1.486, 10.614, 0.0], [1.486, 2.296, 31.256]], "atoms": ["Mg 1.49 9.69 0.30", "O 1.49 7.61 0.68", "O 4.46 7.40 0.72", "Mg 1.49 5.34 0.88", "Mg 4.46 5.36 0.88", "O 1.50 3.27 0.93", "O 4.45 3.28 0.94", "Mg 1.50 1.22 1.16", "Mg 4.45 1.22 1.16", "O 5.99 9.84 1.62", "O 2.93 9.84 1.62", "Mg 5.92 7.78 2.05", "Mg 3.00 7.78 2.05", "O 5.96 5.56 2.29", "O 2.96 5.57 2.29", "Mg 2.97 3.48 2.48", "Mg 5.95 3.48 2.49", "O 2.97 1.45 2.68", "O 5.95 1.47 2.73", "Mg 4.46 10.03 2.99", "Mg 7.43 10.04 3.11", "O 1.49 7.92 3.47", "O 4.46 7.94 3.47", "Mg 4.46 5.81 3.73", "Mg 1.49 5.81 3.73", "O 4.46 3.72 3.96", "O 1.49 3.71 3.97", "Mg 4.46 1.66 4.23", "Mg 1.49 1.65 4.23", "O 2.98 10.22 4.56", "O 5.94 10.22 4.56", "Mg 5.94 8.14 4.91", "Mg 2.97 8.14 4.91", "O 5.94 6.03 5.18", "O 2.97 6.03 5.18", "Mg 2.97 3.94 5.45", "Mg 5.95 3.94 5.45", "O 2.97 1.87 5.72", "O 5.94 1.87 5.73", "Mg 4.46 10.41 6.03", "Mg 7.43 10.42 6.04", "O 1.49 8.34 6.36", "O 4.46 8.33 6.37", "Mg 1.49 6.24 6.65", "Mg 4.46 6.24 6.65", "O 4.46 4.15 6.92", "O 1.49 4.16 6.92", "Mg 1.49 2.07 7.20", "Mg 4.46 2.07 7.20", "O 5.94 10.61 7.52", "O 2.97 10.61 7.52", "Mg 2.97 8.54 7.83", "Mg 5.94 8.54 7.83", "O 5.94 6.46 8.12", "O 2.97 6.46 8.12", "Mg 2.97 4.37 8.39", "Mg 5.95 4.37 8.39", "O 2.97 2.28 8.67", "O 5.95 2.28 8.67", "Mg 7.43 10.81 8.99", "Mg 4.46 10.81 9.00", "O 7.43 8.75 9.31", "O 4.46 8.75 9.32", "Mg 1.49 6.68 9.59", "Mg 4.46 6.68 9.59", "O 4.46 4.59 9.85", "O 1.49 4.59 9.85", "Mg 4.46 2.48 10.13", "Mg 1.49 2.48 10.13", "O 2.98 11.01 10.47", "O 5.94 11.01 10.47", "Mg 5.95 8.96 10.80", "Mg 2.97 8.96 10.80", "O 5.94 6.90 11.07", "O 2.98 6.90 11.07", "Mg 5.94 4.80 11.30", "Mg 2.97 4.80 11.30", "O 2.97 2.68 11.56", "O 5.95 2.69 11.56", "Mg 7.43 11.19 11.92", "Mg 4.46 11.20 12.04", "O 7.43 9.14 12.30", "O 4.46 9.16 12.35", "Mg 1.48 7.14 12.54", "Mg 4.46 7.13 12.55", "O 4.47 5.04 12.75", "O 1.47 5.05 12.75", "Mg 1.51 2.84 12.98", "Mg 4.44 2.84 12.98", "O 5.99 11.38 13.41", "O 2.93 11.38 13.41", "Mg 2.99 9.39 13.88", "Mg 5.93 9.40 13.88", "O 2.98 7.34 14.10", "O 5.93 7.34 14.10", "Mg 2.97 5.26 14.15", "Mg 5.94 5.27 14.16", "O 2.97 3.21 14.31", "O 5.94 3.01 14.36", "Mg 7.43 11.54 14.73", "O 7.43 9.59 15.45", "Mg 7.43 7.43 15.60", "O 1.49 5.35 15.62", "Mg 1.49 3.38 15.63", "Mg 4.46 3.38 15.63", "O 4.46 5.35 15.63", "Mg 4.46 7.43 15.65", "O 4.46 9.59 15.80", "Mg 4.46 11.54 16.52", "O 2.97 3.01 16.89", "O 5.95 3.22 16.94", "Mg 2.97 5.27 17.09", "Mg 5.95 5.26 17.10", "O 2.96 7.34 17.15", "O 5.96 7.34 17.16", "Mg 2.96 9.40 17.37", "Mg 5.96 9.39 17.37", "O 3.02 11.39 17.83", "O 5.90 11.39 17.83", "Mg 4.48 2.84 18.27", "Mg 1.46 2.84 18.27", "O 1.50 5.05 18.51", "O 4.44 5.05 18.51", "Mg 7.43 7.13 18.70", "Mg 4.46 7.14 18.71", "O 7.43 9.16 18.90", "O 4.46 9.15 18.95", "Mg 7.43 11.20 19.21", "Mg 4.46 11.19 19.32", "O 2.97 2.69 19.69", "O 5.94 2.68 19.69", "Mg 5.95 4.81 19.95", "Mg 2.97 4.80 19.95", "O 5.95 6.90 20.18", "O 2.97 6.90 20.19", "Mg 2.97 8.96 20.45", "Mg 5.94 8.96 20.45", "O 5.95 11.01 20.77", "O 2.97 11.01 20.77", "Mg 4.46 2.48 21.12", "Mg 1.49 2.48 21.13", "O 4.46 4.59 21.41", "O 1.48 4.59 21.41", "Mg 7.43 6.68 21.67", "Mg 4.46 6.68 21.67", "O 7.43 8.75 21.93", "O 4.46 8.75 21.94", "Mg 7.43 10.82 22.23", "Mg 4.46 10.82 22.25", "O 2.97 2.29 22.58", "O 5.95 2.29 22.58", "Mg 5.95 4.38 22.88", "Mg 2.97 4.37 22.88", "O 2.97 6.45 23.15", "O 5.95 6.46 23.14", "Mg 5.95 8.54 23.41", "Mg 2.97 8.53 23.41", "O 2.97 10.62 23.71", "O 5.95 10.62 23.71", "Mg 4.46 2.09 24.04", "Mg 1.49 2.09 24.06", "O 4.46 4.17 24.35", "O 7.43 4.16 24.36", "Mg 4.46 6.23 24.62", "Mg 7.43 6.23 24.62", "O 7.43 8.32 24.88", "O 4.46 8.32 24.88", "Mg 7.43 10.43 25.16", "Mg 4.46 10.43 25.17", "O 5.95 1.90 25.52", "O 2.97 1.90 25.52", "Mg 5.94 3.95 25.84", "Mg 2.97 3.95 25.84", "O 5.95 6.01 26.10", "O 2.97 6.01 26.11", "Mg 5.94 8.11 26.34", "Mg 2.97 8.10 26.34", "O 2.97 10.23 26.60", "O 5.94 10.22 26.60", "Mg 5.94 12.33 26.97", "Mg 2.97 12.32 27.08", "O 4.46 3.76 27.34", "O 7.43 3.75 27.39", "Mg 4.46 5.77 27.58", "Mg 7.43 5.78 27.59", "O 7.42 7.86 27.78", "O 4.47 7.86 27.78", "Mg 7.45 10.07 28.02", "Mg 4.43 10.07 28.02", "O 4.51 12.14 28.46", "O 7.38 12.14 28.46", "Mg 2.96 3.52 28.92", "Mg 5.96 3.51 28.92", "O 2.96 5.57 29.13", "O 5.96 5.57 29.14", "Mg 2.97 7.65 29.19", "Mg 5.95 7.64 29.20", "O 2.97 9.69 29.35", "O 5.94 9.90 29.40", "Mg 5.94 11.98 29.77", "O 4.46 3.32 30.49", "Mg 4.46 5.48 30.64", "O 4.46 7.56 30.66", "Mg 4.46 9.53 30.66", "Mg 7.43 9.53 30.66", "O 7.43 7.56 30.67", "Mg 7.43 5.48 30.69", "O 7.43 3.32 30.84"]}, "notes_on_the_results": {"doubts": ["Few or none of the search's random starts led straight to this form, so a lower one may well exist."]}, "run_times": ["search for the boundary's low forms, on the learned potential NEP89 (in LAMMPS) and the learned potential PET-MAD, 4 runs: 1,081 to 1,504 s each on 16 vCPUs (AMD EPYC, Intel Xeon).", "r²SCAN relaxation of the bulk, in our DFT code (2 atoms): 5 s on 16 vCPUs (AMD EPYC).", "r²SCAN relaxation of one form of the boundary, with single points of it and of the perfect crystal, in our DFT code, 7 runs (100 to 212 atoms): 53 to 476 s each on 16 vCPUs (AMD EPYC, Intel Xeon).", "r²SCAN single points of the bicrystal and the perfect crystal, in our DFT code (208 atoms): 670 s on 32 vCPUs (Intel Xeon).", "search for the weakest cut, on the learned potential PET-MAD (208 atoms): 142 s on 16 vCPUs (AMD EPYC).", "r²SCAN relaxation and single point of the cleaved cell, in our DFT code, 2 runs (208 atoms): 206 to 274 s each on 32 vCPUs (AMD EPYC).", "HSE06 relaxation of the bulk, in our DFT code (2 atoms): 25 s on 16 vCPUs (AMD EPYC).", "HSE06 single points of the bicrystal and the perfect crystal, in our DFT code (208 atoms): 88 s on one H100.", "HSE06 single point of the cleaved cell, in our DFT code (208 atoms): 82 s on one H100.", "PBEsol relaxation of the bulk, in our DFT code (2 atoms): 5 s on 16 vCPUs (AMD EPYC).", "PBEsol single points of the bicrystal and the perfect crystal, in our DFT code (208 atoms): 14 s on one H100.", "PBEsol single point of the cleaved cell, in our DFT code (208 atoms): 13 s on one H100.", "r²SCAN single points of the bicrystal and the perfect crystal, in our DFT code, 2 runs (102 to 212 atoms): 16 s each on one H100.", "search for the perfect crystal's weakest flat cut, on the learned potential PET-MAD (48 atoms): 52 s on 8 vCPUs (AMD EPYC).", "r²SCAN relaxation and single point of the cleaved cell, in our DFT code (48 atoms): 69 s on one H100."]}